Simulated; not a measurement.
{"formula": "Ca2RhSn8", "space_group": "P4/mmm", "property": "electric field gradients and quadrupole couplings", "method": {"name": "r²SCAN", "program": "dft", "known_error": "In our tests on 74 crystals, 83 quadrupole couplings of various elements lay typically 10% from the measured ones, and within 25% four times in five, though small ones can be far off."}, "notes": ["The gradients are for atoms at rest. Vzz is the tensor's principal value of largest size. A coupling is the size of eQVzz/h, for the isotope's tabulated quadrupole moment Q (Stone, IAEA, INDC(NDS)-0833, 2021). A site's number counts its element's sites in the structure's order.", "Spin–orbit coupling is left out, which can move the gradients at and beside Sn. In our tests it moved some heavy elements' by next to nothing, and Bi's in Bi₂Se₃ by over half.", "The remaining notes are on the crystal's structure and ground state.", "r²SCAN puts grey tin, the reference for Sn, about 0.1 eV per atom too far below white tin, the metal (against the real difference in Mehl et al., arXiv:2010.07168). So a metal's formation energy can be about 0.1 eV too high for each Sn atom, as our fit to measured intermetallics also finds, with a wide scatter. That changes its energy above the hull only where elemental Sn is a competing phase."], "caution": "Some of these results are doubtful; see the notes after them.", "structure": {"cell": {"a": 4.697, "c": 12.523}, "sites": [["Ca", "2g", 0, 0, 0.3063], ["Rh", "1a", 0, 0, 0], ["Sn", "2e", 0, 0.5, 0.5], ["Sn", "2h", 0.5, 0.5, 0.3044], ["Sn", "4i", 0, 0.5, 0.1205]], "relaxed_in": "r²SCAN", "starting_structure": "a calculated one from the Alexandria database"}, "values": {"sites": {"Ca": {"Vzz_1e21_V_per_m2": 0.5, "asymmetry": 0.0, "Vzz_axis": "along c", "isotope": "43Ca", "quadrupole_coupling_size_MHz": 0.489, "highest_NQR_line_MHz": 0.105}, "Rh": {"Vzz_1e21_V_per_m2": 0.78, "asymmetry": 0.0}, "Sn1": {"Vzz_1e21_V_per_m2": 11.3, "asymmetry": 0.08}, "Sn2": {"Vzz_1e21_V_per_m2": 12.8, "asymmetry": 0.0}, "Sn3": {"Vzz_1e21_V_per_m2": 16.2, "asymmetry": 0.19}}}, "ground_state": {"method": "r²SCAN", "program": "dft", "energy_above_hull_meV_per_atom": 68, "magnetic_order": "none"}, "notes_on_the_results": {"notes": ["At Rh, Sn1, Sn2 and Sn3, a coarser mesh of k-points may change the gradient by up to a quarter, or by 0.04 × 10²¹ V/m² where it is small."]}, "run_times": {"this_property": ["r²SCAN single point with electric field gradients (11 atoms, 726 k-points): 11 s on 16 vCPUs (AMD EPYC).", "r²SCAN single point with electric field gradients (11 atoms, 324 k-points): 23 s on 4 vCPUs (AMD EPYC).", "Together these used 4.5 vCPU-minutes."]}}